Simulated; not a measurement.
{"formula": "TiTaMo", "space_group": "C2/m", "property": "Bader charges", "method": {"name": "r²SCAN, with Bader's analysis of the density", "program": "our DFT code", "known_error": "In our tests on over 100 crystals, our DFT code's and VASP's mean charges of an element differed by 0.01 e in the median, and by about 0.3 e at most, in perchlorates, where our DFT code's match a calculation with all the electrons."}, "notes": ["A Bader charge is not an oxidation state: in a salt it's usually smaller, and in an alloy it also counts how the atoms share the space.", "Our own script averages the atoms' charges, and gives any maximum of the density on a bond between two like atoms of a non-metal or metalloid to those atoms.", "Electrons between the atoms, as in an electride, count as an atom's unless the density has a maximum there.", "The values leave out spin–orbit coupling."], "values": {"mean_charges_e": {"Ti": 1.08, "Ta": -0.07, "Mo": -1.02}, "mean_basin_volumes_Å3": {"Ti": 11.0, "Ta": 19.0, "Mo": 20.2}}, "structure": {"cell": {"a": 9.747, "b": 4.486, "c": 5.582, "beta": 124.79}, "sites": [["Ti", "4i", 0.0193, 0, 0.2653], ["Ta", "4i", 0.3258, 0, 0.8976], ["Mo", "4i", 0.3398, 0, 0.4148]], "relaxed_in": "r²SCAN", "starting_structure": "a calculated one from the Open Quantum Materials Database"}, "ground_state": {"method": "r²SCAN", "program": "our DFT code", "energy_above_hull_meV_per_atom": 7, "magnetic_order": "none"}, "run_times": {"this_property": ["Our DFT code, r²SCAN single point with Bader charges (6 atoms, 864 k-points): 47 s on 4 vCPUs (AMD EPYC)."]}}